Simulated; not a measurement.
{"formula": "Cs3UF6", "space_group": "C2/m", "property": "refractive index and optical absorption", "method": {"name": "r²SCAN+U by independent particles, moved to HSE06's gap, without excitons, local fields, phonons or spin–orbit coupling", "program": "dft", "known_error": "We have no test on magnets, and in our tests on 54 other crystals with direct gaps over 1.2 eV, it missed the refractive index measured below the gap by 3% on average."}, "notes": ["In a magnet one shift for all transitions is crude, and those within an ion's own shell, which colour many such crystals, are missing. With uranium, spin–orbit coupling could lower the edge by anything from almost nothing to about 1.2 eV, and no value from this spectrum is corrected for that. If p, d or f levels of uranium form a band edge, spin–orbit coupling mixes them, which can brighten a weak or forbidden transition, though not one that parity forbids, and can shrink the spread between polarisations. r²SCAN+U misplaces the f levels of uranium, so the transitions from or to them are unreliable.", "Spin–orbit coupling, which is left out, splits a partly filled f shell, and may change the gap and this spectrum markedly.", "The onsets share the error of HSE06's gap. We have no test on such magnets, and in our tests on four magnetic dioxides of actinides HSE06 missed the measured gap by 0.3 eV on average.", "The remaining notes are on the crystal's structure and ground state.", "The ground state's moments on uranium are the spins alone, without the orbital moments that spin–orbit coupling brings. The real moments on uranium, and their order, may be quite different, or they may vanish.", "The ground state's two gaps alone don't show whether spin–orbit coupling has inverted the bands.", "In our tests on UO₂, CeO₂ and CeF₃, the gap in r²SCAN+U was about 1 to 3 eV too narrow (against the measured gaps in Chen and Kaltsoyannis, J. Phys. Chem. C 126, 11426, 2022; Lukens et al., Chemical Science, 2023; and Itoh et al., Journal of Luminescence, 2009).", "With spin–orbit coupling a gap in r²SCAN+U is usually too narrow, unless the bands are inverted, so it needn't be nearer the real one than the gap without.", "r²SCAN+U can choose the wrong magnetic order, or give one to a crystal that really has none."], "caution": "Some of these results are doubtful; see the notes after them.", "structure": {"cell": {"a": 12.098, "b": 7.026, "c": 7.231, "beta": 123.91}, "sites": [["Cs", "2a", 0, 0, 0], ["Cs", "4i", 0.2456, 0, 0.7276], ["U", "2d", 0, 0.5, 0.5], ["F", "4i", 0.2879, 0, 0.1717], ["F", "8j", 0.0701, 0.2698, 0.3551]], "relaxed_in": "r²SCAN+U (U = 1 eV on uranium)", "starting_structure": "a calculated one from the Alexandria database"}, "values": {"refractive_index_at_long_wavelengths": 1.52, "electronic_permittivity": 2.31, "refractive_index_at_589_nm": 1.54, "birefringence_at_long_wavelengths": 0.004, "birefringence_at_589_nm": 0.004, "abbe_number": null, "onset_of_direct_absorption_at_1_per_μm_eV": 3.23, "onset_above_band_gap_eV": 1.95, "onset_of_direct_absorption_at_10_per_μm_eV": 8.51, "direct_absorption_at_589_nm_per_μm": 0.041, "efficiency_of_an_ideal_solar_cell_0.5_μm_thick_by_direct_absorption_percent": 2.5}, "ground_state": {"method": "r²SCAN+U", "program": "dft", "energy_above_hull_meV_per_atom": 19, "magnetic_order": "ferromagnetic", "kind_of_order_is_decided_in_this_method": false}, "notes_on_the_results": {"notes": ["Every transition is moved up by 0.63 eV, which makes the least direct gap 1.29 eV, as in HSE06. That is also its band gap, to within 0.02 eV.", "The transition across r²SCAN+U's least direct gap, at Γ, is forbidden or nearly so: its Kane energy 2|p|²/m is under 0.01 eV. No transition at that point up to 3.0 eV higher has a mean Kane energy of 1 eV.", "Direct absorption that is under 1 per μm, but can still matter in a thick piece, begins at the least direct gap of 1.29 eV.", "Some polarisation reaches 1 per μm at 3.03 eV, and at 3.28 eV all of them do, a spread of 0.25 eV. The first polarisation lies at 61° from a and the last at 15° from a, 47° apart. In between, the strongest absorption falls back to 1.1 per μm, at 3.20 eV.", "Up to 8 eV, the mean ε₂, smoothed by 0.1 eV, has a peak of 0.54 at 3.6 eV.", "Light of 589 nm lies above the direct gap, so the index there is the real part of a complex one, which we haven't tested and which can change fast with the wavelength. The mean index rises by 0.0224 from 656 to 486 nm, for an Abbe number of 24.2, which doesn't count, since the crystal absorbs at or near those wavelengths.", "Sunlight (AM1.5G) offers 36.2 mA/cm² above the band gap of 1.28 eV, of which a film 500 nm thick on a mirror, with no reflection at its front, absorbs 2.9. With only the radiative loss of a perfect absorber with that gap, a film's efficiency would be 2.5%.", "The remaining notes are on the crystal's structure and ground state.", "The magnetic order is undecided, since the lowest states are too close to rank with confidence."]}, "run_times": {"this_property": ["HSE06 single point with band energies, 2 runs (10 atoms, 3×3×3 k-mesh, bands at 6 k-points, spin-polarised): 2.3 to 3.5 min each on 16 vCPUs.", "PBEsol+U single point, 3 runs (10 atoms, 12 k-points, spin-polarised): 9 to 81 s each on 4 vCPUs (Intel Xeon), summing to 1.9 min.", "PBEsol+U search for the lowest filling of the orbitals (10 atoms, 12 k-points, spin-polarised, light settings): 44 s on 4 vCPUs (AMD EPYC).", "r²SCAN+U single point with independent-particle optics, 2 runs (10 atoms, 162 k-points, spin-polarised): 49 s (1 k-point for the optics, 28 empty bands) and 5.1 min (59 empty bands, k·p interpolation between the k-points) on 16 vCPUs.", "Together these used 3.3 vCPU-hours."]}}